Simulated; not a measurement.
{"formula": "Fe3(BO3)2", "space_group": "Pnnm", "property": "electronic permittivity and Born charges", "method": {"name": "HSE06 perturbation theory, with the ions held, on the structure from r²SCAN+U (U = 2.5 eV on Fe), in its magnetic order", "program": "dft", "known_error": "In our tests of HSE06 on 15 magnetic insulators, beside four in which it gave no value or didn't finish, the electronic permittivity was typically 6% from the measured one, and no crystal's mean error was much over 10%, except in two compounds of Eu, whose values were 20 and 51% too high."}, "notes": ["The indices and the reflectance, at normal incidence, hold well below the gap and above the vibrations, and the polarisability is by Clausius and Mossotti's relation. A single permittivity is a mean over directions, and the single index and the reflectance follow from the mean electronic permittivity. The principal indices are listed lowest first, and the birefringence is their spread.", "Tensors have x along a and y in the plane of a and b, and a Born tensor is that of the atom at its site's listed position, with a row for each direction of the field. An element's sites are numbered in the structure's order.", "The structure's stability wasn't tested in HSE06.", "The remaining notes are on the crystal's structure and ground state.", "In our tests on oxides, the gap in r²SCAN with a U missed measured ones by 0.5 eV on average, and was about as often too wide as too narrow.", "r²SCAN+U can choose the wrong magnetic order, or give one to a crystal that really has none."], "caution": "The crystal's structure or ground state is in some doubt; see the notes after the results.", "structure": {"cell": {"a": 4.598, "b": 5.542, "c": 8.591}, "sites": [["Fe", "2a", 0, 0, 0], ["Fe", "4f", 0, 0.5, 0.189], ["B", "4g", 0.4581, 0.2582, 0], ["O", "4g", 0.2496, 0.6926, 0], ["O", "8h", 0.1953, 0.7195, 0.363]], "relaxed_in": "r²SCAN+U (U = 2.5 eV on Fe)", "starting_structure": "a calculated one from the Open Quantum Materials Database"}, "values": {"electronic_permittivity": 3.5, "refractive_index": 1.87, "principal_refractive_indices": [1.845, 1.855, 1.909], "birefringence": 0.064, "reflectance_below_the_gap": 0.092, "electronic_polarisability_Å3_per_formula_unit": 11.9, "electronic_permittivity_tensor": [[3.64, 0, 0], [0, 3.4, 0], [0, 0, 3.44]], "born_charges_e": [{"site": "Fe1", "mean": 2.18, "tensor": [[2.41, -0.05, 0], [0.05, 2.65, 0], [0, 0, 1.47]]}, {"site": "Fe2", "mean": 2.45, "tensor": [[2.42, -0.13, 0], [-0.17, 2.43, 0], [0, 0, 2.51]]}, {"site": "B", "mean": 2.26, "tensor": [[3.06, 0.48, 0], [0.45, 1.2, 0], [0, 0, 2.53]]}, {"site": "O1", "mean": -1.94, "tensor": [[-2.7, -0.06, 0], [-0.08, -1.8, 0], [0, 0, -1.31]]}, {"site": "O2", "mean": -1.93, "tensor": [[-1.99, -0.15, 0.13], [-0.07, -1.58, -0.1], [0.19, -0.04, -2.24]]}]}, "ground_state": {"method": "r²SCAN+U", "program": "dft", "energy_above_hull_meV_per_atom": 5, "magnetic_order": "antiferromagnetic"}, "notes_on_the_results": {"notes": ["The remaining notes are on the crystal's structure and ground state.", "The lowest calculated mixture of competing phases rests on the fitted energy of Fe, with which that metal's compounds are usually off by 0.1 eV for each of its atoms, and seldom by over 0.3. Alloys and other metal-rich compounds of Fe are left out in r²SCAN+U, and one of them might lower the mixture."]}, "run_times": {"this_property": ["HSE06 single point (22 atoms, 24 k-points, spin-polarised): 3.9 min on 16 vCPUs (Intel Xeon).", "HSE06 DFPT permittivity and Born charges with their ground state (22 atoms, 24 k-points, further k-points of its own for the field's response, spin-polarised): 7.3 min on 32 vCPUs (Intel Xeon).", "Together these used 5.0 vCPU-hours."]}}